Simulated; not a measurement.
{"formula": "TaRh2Au", "space_group": "Pmmn", "property": "relaxed structure and formation energy", "method": {"name": "r²SCAN", "program": "our DFT code", "known_error": "On alloys and other crystals with few anions or none in our tests, it missed measured formation enthalpies by 0.05 eV per atom and volumes by 1.5% on average. Its competing phases and elements may have used any of our builds. Put on one zero, their energies agreed within 0.13 meV per atom in nine of ten, but about one magnetic run in fifty ended in another state."}, "notes": ["A learned potential took the relaxation's first steps, and DFT finished it. No distortion of lower symmetry was looked for, except any that an order of spins or orbitals brings, so the crystal may be unstable against one.", "The values with spin–orbit coupling rest on a further run, with no atom moved. All the others leave it out. In our tests on six compounds, our DFT code and VASP differed by 0.01 eV per atom on average in the coupling's effect on the formation energy.", "The hull is built from a list of measured and predicted phases of these elements, in the same method. Most of those were relaxed by a learned potential and then loosely by DFT, which in a few left the potential's cell as it was.", "In our tests the cohesive energies of 22 transition metals missed by 0.4 eV per atom on average, and a compound carries its elements' errors in proportion.", "The states at the Fermi level are averaged over about 0.1 eV.", "The formation energy is relative to bcc Ta, fcc Rh and fcc Au."], "values": {"formation_energy_eV_per_atom": -0.438, "energy_above_hull_meV_per_atom": 36, "cohesive_energy_eV_per_atom": 6.0, "band_gap_eV": 0.0, "states_at_fermi_level_per_eV_per_atom": 0.54, "unenhanced_sommerfeld_coefficient_mJ_per_K2_per_mol_of_atoms": 1.28, "density_g_per_cm3": 15.83, "volume_Å3_per_atom": 15.31, "magnetic_order": "none", "formation_energy_with_spin_orbit_eV_per_atom": -0.459, "band_gap_with_spin_orbit_eV": 0.0, "states_at_fermi_level_with_spin_orbit_per_eV_per_atom": 0.54, "dimensions_of_bonding": 3, "is_polar": false, "nearest_neighbours_Å": {"Ta–Rh": 2.71, "Rh–Au": 2.73}, "neighbours": {"Ta": "8 Rh (2 at 2.71, 4 at 2.74 and 2 at 2.83 Å) and 4 Au (2 at 2.85 and 2 at 2.88 Å) [anticuboctahedron]", "Rh": "4 Ta (1 at 2.71, 2 at 2.74 and 1 at 2.83 Å), 4 Au (2 at 2.73, 1 at 2.78 and 1 at 2.80 Å) and 4 Rh (2 at 2.82, 1 at 2.84 and 1 at 2.92 Å) [anticuboctahedron]", "Au": "8 Rh (4 at 2.73, 2 at 2.78 and 2 at 2.80 Å) and 4 Ta (2 at 2.85 and 2 at 2.88 Å) [anticuboctahedron]"}, "lowest_mixture_of_other_formulas": [{"formula": "TaRh2", "space_group": "I4_1/amd", "share_of_atoms": 0.75, "formation_energy_eV_per_atom": -0.633, "structure_is_from": "our own calculations"}, {"formula": "Au", "share_of_atoms": 0.25}], "energy_above_that_mixture_meV_per_atom": 36}, "structure": {"origin_choice": 2, "cell": {"a": 4.467, "b": 5.768, "c": 4.754}, "sites": [["Ta", "2a", 0.25, 0.25, 0.1941], ["Rh", "4e", 0.25, 0.0035, 0.6805], ["Au", "2b", 0.25, 0.75, 0.178]], "relaxed_in": "r²SCAN", "before_relaxation": {"source": "a calculated one from the Alexandria database", "space_group": "Pmmn", "origin_choice": 2, "cell": {"a": 4.511, "b": 5.816, "c": 4.794}, "sites": [["Ta", "2a", 0.25, 0.25, 0.1921], ["Rh", "4e", 0.25, 0.0034, 0.6808], ["Au", "2b", 0.25, 0.75, 0.1782]]}}, "notes_on_the_results": {"notes": ["Another structure of this formula, one built by analogy with a form of TaRh₂Cu, in space group Fm-3m, lies 71 meV per atom above the crystal.", "No lower state came from starting with parallel spins."]}, "run_times": {"relaxation_and_ground_state": ["The learned potential PET-MAD, first guess at the structure, which DFT may not use (8 atoms): 15 s on 4 vCPUs (Intel Xeon).", "Our DFT code, r²SCAN single point, 5 runs (8 atoms): from 8 s (240 k-points, light settings) to 23 s (240 k-points, spin-polarised, light settings) on 4 vCPUs (Intel Xeon), summing to 84 s.", "Our DFT code, r²SCAN relaxation (8 atoms, 300 k-points, 5 steps): 8 s on 16 vCPUs (AMD EPYC).", "Our DFT code, r²SCAN single point with band energies (8 atoms, 360 k-points, bands at 280 k-points): 10 s on 16 vCPUs (Intel Xeon).", "Our DFT code, r²SCAN single point with density of states (8 atoms, 180 k-points, 1,440-point k-mesh for the density of states): 7 s on 16 vCPUs (AMD EPYC).", "Our DFT code, r²SCAN+SOC single point with density of states (8 atoms, 180 k-points, 1,440-point k-mesh for the density of states): 20 s on 16 vCPUs (AMD EPYC).", "Together these used 19 vCPU-minutes."]}}